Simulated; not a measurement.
{"formula": "TaNb5Mo6", "space_group": "Immm", "property": "Bader charges", "method": {"name": "r²SCAN, with Bader's analysis of the density", "program": "our DFT code", "known_error": "In our tests on over 100 crystals, our DFT code's and VASP's mean charges of an element differed by 0.01 e in the median, and by about 0.3 e at most, in perchlorates, where our DFT code's match a calculation with all the electrons."}, "notes": ["A Bader charge is not an oxidation state: in a salt it's usually smaller, and in an alloy it also counts how the atoms share the space.", "Our own script averages the atoms' charges, and gives any maximum of the density on a bond between two like atoms of a non-metal or metalloid to those atoms.", "Electrons between the atoms, as in an electride, count as an atom's unless the density has a maximum there.", "The values leave out spin–orbit coupling."], "values": {"mean_charges_e": {"Ta": 0.49, "Nb": 0.59, "Mo": -0.57}, "mean_basin_volumes_Å3": {"Ta": 15.9, "Nb": 15.0, "Mo": 18.2}}, "structure": {"cell": {"a": 4.552, "b": 6.435, "c": 13.656}, "sites": [["Ta", "2a", 0, 0, 0], ["Nb", "2d", 0.5, 0, 0.5], ["Nb", "4i", 0, 0, 0.3332], ["Nb", "4j", 0.5, 0, 0.1659], ["Mo", "4h", 0, 0.2496, 0.5], ["Mo", "8l", 0, 0.2502, 0.1668]], "relaxed_in": "r²SCAN", "starting_structure": "a calculated one from the Alexandria database"}, "ground_state": {"method": "r²SCAN", "program": "our DFT code", "energy_above_hull_meV_per_atom": 1, "magnetic_order": "none"}, "run_times": {"this_property": ["Our DFT code, r²SCAN single point with Bader charges (12 atoms, 480 k-points): 17 s on 16 vCPUs (AMD EPYC)."]}}